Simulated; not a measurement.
{"formula": "Ba2Cu2Ga", "space_group": "Immm", "property": "plasma frequency and Fermi velocity", "method": {"name": "r²SCAN", "program": "The DFT code and BoltzTraP2 26.3.1", "known_error": "In our tests on 28 metals, its plasma frequencies missed the measured ones by 13% in the median and were mostly too high, most of all in the magnets Fe and FeSn, at 1.7 and 2.6 times the measured."}, "notes": ["BoltzTraP2 interpolated the bands from 249 irreducible k-points. The sums over the Fermi surface are at 300 K, without spin–orbit coupling. The plasma frequency is Drude's, unscreened. All electrons are taken to have one mean free path λ, which isn't calculated. Correlations that make electrons heavier are left out."], "caution": "The crystal's structure or ground state is in some doubt; see the notes after the results.", "values": {"plasma_frequency_eV": 3.28, "rms_fermi_velocity_1e5_m_per_s": 3.78, "resistivity_times_mean_free_path_1e-16_ohm_m2": 18.5, "lowest_plasma_frequency_eV": 2.62, "highest_plasma_frequency_eV": 3.98, "resistivity_times_mean_free_path_along_best_axis_1e-16_ohm_m2": 13.8, "resistivity_times_mean_free_path_along_worst_axis_1e-16_ohm_m2": 24.0}, "structure": {"cell": {"a": 4.395, "b": 6.24, "c": 10.027}, "sites": [["Ba", "4i", 0, 0, 0.3198], ["Cu", "4g", 0, 0.1933, 0], ["Ga", "2b", 0, 0.5, 0.5]], "relaxed_in": "r²SCAN", "starting_structure": "a calculated one from the Alexandria database"}, "ground_state": {"method": "r²SCAN", "program": "dft", "energy_above_hull_meV_per_atom": 54, "magnetic_order": "none"}, "notes_on_the_results": {"notes": ["The plasma frequency is 3.98 eV along a, 3.09 along b and 2.62 along c, with a root mean square of 3.28. On their own k-mesh, these sums have 0.79 states per eV and atom at the Fermi level.", "The resistivity times λ is 13.8 × 10⁻¹⁶ Ω m² along a, 20.9 along b and 24.0 along c, with a harmonic mean of 18.5.", "The remaining notes are on the crystal's structure and ground state.", "Another structure of this formula, one from Alexandria in space group R-3m, lies 24 meV per atom below the crystal."]}, "run_times": {"this_property": ["r²SCAN single point with band energies, 2 runs (5 atoms, 320 k-points): 21 s (bands at 102 k-points) and 33 s (bands at 249 k-points) on 4 vCPUs (AMD EPYC).", "r²SCAN single point with band energies (5 atoms, 320 k-points, bands at 320 k-points): 10 s on 16 vCPUs (AMD EPYC).", "BoltzTraP2, band interpolation and Boltzmann transport, 2 runs (5 atoms, 4 bands): 4 s (102 irreducible k-points) and 4 s (249 irreducible k-points) on 4 vCPUs (AMD EPYC).", "Together these used 6.8 vCPU-minutes."]}}